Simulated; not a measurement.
{"formula": "RbRuHCl6", "space_group": "P-1", "property": "Mössbauer parameters", "of": {"nucleus": "99Ru"}, "method": {"name": "r²SCAN+rVV10", "program": "dft", "known_error": "In our tests its isomer shifts missed 11 measured ones by 0.06 mm/s on average, of a range of 1.9."}, "notes": ["The parameters are for atoms at rest. Velocities are for the γ ray of 89.4 keV. The coupling is eQVzz, for the excited level's tabulated quadrupole moment Q of +231 mb (Stone, IAEA, INDC(NDS)-0833, 2021).", "The hyperfine field rests on the calculated magnetic order, leaves out its orbital and dipolar parts, which can be as large, and isn't given as a value. In our tests on two oxides, with parallel spins, it was 0.9 and 2.9 times the measured one.", "The isomer shift is against Ru metal, from the density at the nucleus by a straight line that is fitted to the measured shifts of 11 sites. Four of those are complex ions, which we calculated in salts of our own choice. We haven't compared this nucleus's calculated couplings with measured ones.", "The gradients are those of the magnetic state, whose order, uneven filling of the orbitals or slight distortion can give a site a gradient or an asymmetry that the structure's symmetry forbids.", "The gradient at Ru depends on how its open d shell is filled, which spin–orbit coupling, left out here, can change. In our tests on four salts of Fe with nearly degenerate d orbitals, the splittings were mostly 1.6 to 3 times too large.", "Where the asymmetry is near 1, the signs and Vzz's axis say little.", "The remaining notes are on the crystal's structure and ground state.", "Without a U, the gap in r²SCAN+rVV10 of a compound with moments on an open d shell can be several times too narrow.", "r²SCAN+rVV10 can choose the wrong magnetic order, or give one to a crystal that really has none."], "caution": "The crystal's structure or ground state is in some doubt; see the notes after the results.", "values": {"sites": {"Ru": {"isomer_shift_mm_per_s": -0.39, "quadrupole_coupling_mm_per_s": 1.19, "Vzz_1e21_V_per_m2": 15.4, "asymmetry": 0.81, "Vzz_axis": "at 34° to its shortest bond (to Cl)", "contact_hyperfine_field_T": null}}}, "structure": {"cell": {"a": 5.974, "b": 5.98, "c": 6.19, "alpha": 78.11, "beta": 77.18, "gamma": 94.43}, "sites": [["Rb", "1a", 0, 0, 0], ["Ru", "1h", 0.5, 0.5, 0.5], ["H", "1g", 0, 0.5, 0.5], ["Cl", "2i", 0.159, 0.3143, 0.4447], ["Cl", "2i", 0.2865, 0.5661, 0.8344], ["Cl", "2i", 0.4323, 0.848, 0.2924]], "relaxed_in": "r²SCAN+rVV10", "starting_structure": "a calculated one from the Alexandria database"}, "ground_state": {"method": "r²SCAN+rVV10", "program": "dft", "energy_above_hull_meV_per_atom": 41, "magnetic_order": "antiferromagnetic"}, "notes_on_the_results": {"notes": ["At Ru the calculation gives a contact hyperfine field of size 31.8 T.", "By Löwdin's projections, Ru's d orbitals hold 6.57 electrons, and dxy + dx²−y² − (dxz + dyz)/2 − dz² is +0.54, with z along the axis of Vzz. These counts move charge from anions to cations, so they compare only between sites with like neighbours, and to about 0.03 electron. A positive imbalance makes Vzz more positive, but uneven p orbitals, which aren't counted, often outweigh it.", "The remaining notes are on the crystal's structure and ground state.", "The ground state leaves out spin–orbit coupling, which is strong on Ru, and can change or remove the moments, and with them the order and any gap."]}, "run_times": {"this_property": ["r²SCAN+rVV10 single point with electric field gradients (18 atoms, 100 k-points, spin-polarised): 46 s on 16 vCPUs (Intel Xeon).", "r²SCAN+rVV10 single point (18 atoms, 100 k-points, spin-polarised): 86 s on 16 vCPUs (Intel Xeon).", "Together these used 35 vCPU-minutes."]}}